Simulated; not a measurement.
{"formula": "CaLaCoFeO6", "space_group": "Pc", "property": "a calculation that gave no result", "of": {"calculation": "magnetocrystalline anisotropy", "settings": {"functional": "r2SCAN", "self-consistent": false}}, "method": {"name": "magnetocrystalline anisotropy, for the crystal as relaxed in r²SCAN+U (U = 2.3 eV on Co and 2.5 eV on Fe)", "program": "dft"}, "notes": ["The remaining notes are on the crystal's structure and ground state.", "In our tests on oxides, the gap in r²SCAN with a U missed measured ones by 0.5 eV on average, and was about as often too wide as too narrow.", "r²SCAN+U can choose the wrong magnetic order, or give one to a crystal that really has none."], "structure": {"cell": {"a": 5.405, "b": 5.401, "c": 9.337, "beta": 125.3}, "sites": [["Ca", "2a", 0, 0.2177, 0], ["La", "2a", 0.4889, 0.2695, 0.4996], ["Co", "2a", 0.2425, 0.2502, 0.7498], ["Fe", "2a", 0.7419, 0.2511, 0.249], ["O", "2a", 0.052, 0.0218, 0.2802], ["O", "2a", 0.4198, 0.4724, 0.2135], ["O", "2a", 0.482, 0.028, 0.7188], ["O", "2a", 0.5573, 0.2579, -0.0048], ["O", "2a", 0.9389, 0.2381, 0.5037], ["O", "2a", 1.0023, 0.4648, 0.7863]], "relaxed_in": "r²SCAN+U (U = 2.3 eV on Co and 2.5 eV on Fe)", "starting_structure": "a calculated one from the Materials Project"}, "ground_state": {"method": "r²SCAN+U", "program": "dft", "energy_above_hull_meV_per_atom": 19, "magnetic_order": "ferromagnetic"}, "notes_on_the_results": {"notes": ["The anisotropy is not settled, since the spins' response to spin–orbit coupling comes out unstable. An unstable response may be the method's fault, or the calculated collinear order may be no minimum."]}, "run_times": {"this_calculation": ["r²SCAN single point with force-theorem magnetic anisotropy, stopped by an error, 3 runs (20 atoms, 64 k-points, spin-polarised): 90 s to 3.6 min each on 16 vCPUs (AMD EPYC), summing to 8.1 min."]}}